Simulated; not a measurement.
{"formula": "NaNH2", "space_group": "Fddd", "property": "large polarons", "method": {"name": "r²SCAN, by Fröhlich's model and Feynman's solution of it, from the band masses, the Born charges and the vibrations at Γ", "program": "dft", "known_error": "In our tests on six simple semiconductors and halides, the electrons' coupling lay within 20% of the value that follows from measurements in five (listed by Devreese, arXiv:cond-mat/0004497) and was half of it in CuCl (whose measured phonon we took from memory), and holes, edges of d or f bands and compounds of Pb, Bi or Po weren't tested."}, "notes": ["Masses are in electron masses, at the polar phonons' energy from each band edge, and α is the Fröhlich coupling. The model leaves out short-range forces, which can trap a carrier whatever its α.", "Here k is in the reciprocal vectors of the cell that is given.", "The remaining notes are on the crystal's structure and ground state.", "The gap in r²SCAN is typically 20 to 30% too narrow, by our tests."], "caution": "Some of these results are doubtful; see the notes after them.", "values": {"electron_frohlich_coupling": 2.48, "electron_polaron_binding_meV": 124, "electron_polaron_mass_m_e": 0.75, "hole_frohlich_coupling": 6.24, "hole_polaron_binding_meV": null, "hole_polaron_mass_m_e": null, "mean_longitudinal_polar_phonon_meV": 49}, "structure": {"origin_choice": 2, "cell": {"a": 7.846, "b": 9.015, "c": 10.182}, "sites": [["Na", "16g", 0.125, 0.125, 0.2721], ["N", "16e", 0.3661, 0.125, 0.125], ["H", "32h", 0.051, 0.3399, 0.8039]], "relaxed_in": "r²SCAN", "starting_structure": "a measured one, of the deuterated compound, from the Crystallography Open Database"}, "ground_state": {"method": "r²SCAN", "program": "dft", "energy_above_hull_meV_per_atom": 0, "magnetic_order": "none"}, "notes_on_the_results": {"notes": ["ε∞ is 2.41 and ε₀ is 5.02, and 1/ε∞ − 1/ε₀, as a mean over directions, is 0.215. The longitudinal polar modes that screen most lie between 43 and 75 meV.", "Electrons, at Γ: the conductivity mass is 0.46, and α uses ⟨√m⟩² = 0.46. Summed over the polar modes, α is 2.48, and with a mean phonon of 49 meV the length √(ħ/2mω) is 13.0 Å. The polaron is bound by 124 meV, and its mass is 0.75.", "Holes, at a point near k = (0.4, 0, 0): the conductivity mass is 2.4, and α uses ⟨√m⟩² = 3.0. Summed over the polar modes, α is 6.24, and with a mean phonon of 48 meV the length √(ħ/2mω) is 5.2 Å. The polaron is bound by 338 meV, and its mass is 67. With the band's anisotropy, the coupling is taken to add to the polaron's mass as α = 7.86 would in a round band. By direction and band, the masses run from about 1.1 to 8.0 or more, so one mass stands for them only roughly. The polaron's binding and mass count as no value, since so strongly coupled a carrier may well trap itself and hop, which a large polaron's model doesn't describe. At Γ the valence bands are within 0.02 eV of this edge, which a parabola with that conductivity mass wouldn't be, so the holes' values are rough.", "The lowest vibration at Γ, at 16 cm⁻¹, is too near zero to tell whether the crystal would distort."]}, "run_times": {"this_property": ["r²SCAN DFPT Γ-point phonons, permittivity and Born charges with their ground state (16 atoms, 105 k-points, 288-point k-mesh for the field's response in a reduced basis): 2.7 min on 16 vCPUs (Intel Xeon).", "r²SCAN single point with band energies (16 atoms, 4×4×4 k-mesh, bands at 56 k-points): 5 s on 4 vCPUs (AMD EPYC).", "r²SCAN single point with band energies (16 atoms, 4×4×4 k-mesh, bands at 98 k-points): 3 s on 16 vCPUs (AMD EPYC).", "Together these used 44 vCPU-minutes."]}}